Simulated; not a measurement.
{"formula": "SrInIrO6", "space_group": "P-31c", "property": "Mössbauer parameters", "of": {"nucleus": "193Ir"}, "method": {"name": "r²SCAN", "program": "dft", "known_error": "These runs use the DFT code's usual PAW data, as the ground state did."}, "notes": ["The hyperfine field rests on the calculated magnetic order, leaves out its orbital and dipolar parts, which can be as large, and isn't given as a value. It has hardly been tested at this nucleus, and may be several times off.", "Spin–orbit coupling is left out, which can move the gradients at and beside In and Ir. In our tests it moved some heavy elements' by next to nothing, and Bi's in Bi₂Se₃ by over half.", "The gradients are those of the magnetic state, whose order, uneven filling of the orbitals or slight distortion can give a site a gradient or an asymmetry that the structure's symmetry forbids.", "The gradient at Ir depends on how its open d shell is filled, which spin–orbit coupling, left out here, can change. In our tests on four salts of Fe with nearly degenerate d orbitals, the splittings were mostly 1.6 to 3 times too large.", "The remaining notes are on the crystal's structure and ground state.", "Without a U, r²SCAN can turn an insulating oxide or halide with moments into a metal.", "The magnetic orders were compared without spin–orbit coupling, which is strong on Ir, and can change which is lowest.", "r²SCAN can give a metal moments that are too large, or that the real one lacks, and can choose the wrong order."], "values": {"sites": {"Ir": {"isomer_shift_mm_per_s": 1.61, "quadrupole_splitting_mm_per_s": 0.84, "Vzz_1e21_V_per_m2": 5.44, "asymmetry": 0, "Vzz_axis": "along c", "contact_hyperfine_field_T": null}}}, "structure": {"cell": {"a": 5.431, "c": 10.345}, "sites": [["Sr", "2b", 0, 0, 0], ["In", "2c", "1/3", "2/3", 0.25], ["Ir", "2d", "2/3", "1/3", 0.25], ["O", "12i", 0.0357, 0.3909, 0.6454]], "relaxed_in": "r²SCAN", "starting_structure": "a calculated one from the Alexandria database"}, "ground_state": {"method": "r²SCAN", "program": "dft", "energy_above_hull_meV_per_atom": 111, "magnetic_order": "ferromagnetic"}, "notes_on_the_results": {"notes": ["The parameters are for atoms at rest. Velocities are for the γ ray of 73 keV. The splitting has the sign of eQVzz, for the ground level's tabulated quadrupole moment Q of +751 mb (Stone, IAEA, INDC(NDS)-0833, 2021).", "At Ir the calculation gives a contact hyperfine field of −64.4 T, counted as positive along the crystal's net spin moment.", "By Löwdin's projections in the DFT code, Ir's d orbitals hold 6.43 electrons, and dxy + dx²−y² − (dxz + dyz)/2 − dz² is +0.03, with z along the axis of Vzz. These counts move charge from anions to cations, so they compare only between sites with like neighbours, and to about 0.03 electron. A positive imbalance makes Vzz more positive, but uneven p orbitals, which aren't counted, often outweigh it.", "The isomer shift is against Ir metal, from the density at the nucleus by a straight line that is fitted to the measured shifts of 7 sites. So few sites make the known error itself unsure, and five of them are complex ions, which we calculated in salts of our own choice."]}, "run_times": {"this_property": ["r²SCAN single point with electric field gradients (18 atoms, 720 k-points, spin-polarised): 2.1 min on 16 vCPUs (Intel Xeon).", "r²SCAN single point with electric field gradients on a coarser k-mesh as a check (18 atoms, 384 k-points, spin-polarised): 66 s on 16 vCPUs (Intel Xeon).", "r²SCAN single point (18 atoms, 384 k-points, spin-polarised): 64 s on 16 vCPUs (AMD EPYC).", "Together these used 69 vCPU-minutes."]}}